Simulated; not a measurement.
{"property": "how strain changes a hop's barrier", "host": "zinc-blende ZnSe", "formula": "ZnSe", "defect": "an interstitial H", "symbol": "H_i", "method": "Plane-wave PAW DFT, in a supercell of 256 sites with one k-point away from Γ, Gaussian smearing of 0.01 eV and no symmetry, at 0 K and without vibrations, dispersion or spin–orbit coupling. The starts are the lowest form and the highest saddle of the lowest path for long-range travel that a search with elastic bands had found in r²SCAN, without strain and with an older build. r²SCAN relaxed the atoms to 0.005 eV/Å without strain, and to 0.01 at each strain of the series. The saddle, to twice those forces, came from a minimum-mode search that tested its curvature and order once but not its ends, and was mostly followed by relaxations across that mode and our own Newton steps along it. HSE06 and PBEsol each moved the atoms again, without strain. Each method has its own lattice and elastic constants, and its cutoff's middle is 570 eV in r²SCAN, 510 eV in HSE06 and 510 eV in PBEsol. Each relaxed cell was searched for lower electronic states. A strained one starts from the unstrained structure and magnetic order, so another form may come lower under strain. Dipoles come from the stress less the perfect supercell's, averaged over the defect's own symmetry. Charged formation energies have Kumagai and Oba's correction, with r²SCAN's static permittivity and its slope in the strain. Their dipoles take the band edge's own slope, in place of the program's estimated offset. A barrier is a plain difference of energies.", "known_error": "This kind missed its check against measurements. The main methods missed five measured migration volumes, all small, by 93% of their mean size on average. Only one was in a host with a gap, germanium, where r²SCAN has the right sign but over twice the size. No saddle's anisotropy was checked. A migration volume can depend on the supercell's size, mostly in oxides and Ge. In r²SCAN a larger supercell changed 13 of 77 migration volumes by over 10% and 0.5 Å³, with a median of 19% among those. Ten of them were among the 32 in oxides, and two among the five in Ge.", "definitions": "Strain and stress are positive in tension. The conventional cell's a lies along x and its b in the plane of x and y, and tensors are listed as xx, yy, zz, yz, xz and xy. The elastic dipole is minus the formation energy's slope in the strain, with the atoms' chemical potentials fixed. The relaxation volume is that energy's slope in the pressure, where 1 Å³ is 6.24 meV/GPa. It's the crystal's change of volume at a fixed number of sites. An atom's listed neighbours are only its nearest, and may leave out bonds that are over about a tenth longer. A charged defect's values depend on where its electrons go, and have the Fermi level tied to the valence band's top unless they name the conduction band. Where a strain splits either edge, dipoles and slopes take its mean. The barrier is the saddle's energy over the lowest form's, which needn't lie beside it, and leaves out the defect's formation. The migration dipole is the saddle's less the mean over the lowest form's orientations, and a positive migration volume means that pressure raises the barrier. Under biaxial strain the crystal is a film on the named plane with a free face, and under uniaxial stress a bar along the named direction with free sides, both by linear elasticity. Slopes are for the printed orientation under each equivalent plane or direction. The series takes at each sign the one that lowers the energy most, as if the defect could turn, and does so for the form and the saddle separately, so it gives the easiest copy of this hop, which needn't be enough for long-range travel. The barrier's slopes hold only while a strain splits the lowest form's orientations by less than kT.", "notes": ["This charge needn't be the stable one at a given Fermi level."], "host_crystal": {"space_group": "F-43m", "a_b_c_Å": {"r²SCAN": [5.667, 5.667, 5.667], "HSE06": [5.701, 5.701, 5.701], "PBEsol": [5.634, 5.634, 5.634]}, "volume_per_atom_Å3": {"r²SCAN": 22.74, "HSE06": 23.16, "PBEsol": 22.35}, "bulk_modulus_GPa": {"r²SCAN": 65, "HSE06": 62, "PBEsol": 65}, "elastic_constants_in_r²SCAN_GPa": {"C11": 90, "C12": 53, "C44": 41}, "band_gap_eV": {"r²SCAN": 1.88, "HSE06": 2.34, "PBEsol": 1.24}, "gap_under_pressure_meV_per_GPa": {"r²SCAN": 65.7, "HSE06": 72.2, "PBEsol": 61.0}}, "lowest_form": {"charge": -1, "net_spin_μB": 0, "structure_in_r²SCAN": {"point_group_within_0.04_Å": "mm2", "in_words": "One H lies between the sites, with 2 Zn at 1.74 Å. One Zn has 1 H at 1.74 Å, 3 Se at 2.46 Å, 1 Se at 2.90 Å and 1 Zn at 2.93 Å, and lies 0.63 Å from a site of Zn, which in the perfect crystal has 4 neighbours at a mean 2.45 Å. The host's other largest moves are Zn by 0.64 Å.", "nearest_atoms_Å": ["Zn -0.52 0.52 -0.47", "H 0.52 -0.52 0.47", "Zn 1.55 -1.55 -0.46", "Se 0.52 -0.52 -2.45", "Se -2.41 -0.57 0.66", "Se 0.57 2.41 0.66", "Se -2.21 2.21 -2.11"]}, "Bader_charges_and_volumes_in_r²SCAN": "H -0.50 e and 6.7 Å³; Zn +0.87 e and 13.6 Å³; the perfect host's Se -0.84 e and 30.9 Å³; the perfect host's Zn +0.84 e and 14.6 Å³", "elastic_dipole_eV": {"r²SCAN": [1.3, 1.3, 1.8, 0.0, 0.0, 1.4], "HSE06": [1.4, 1.4, 1.9, 0.0, 0.0, 1.2], "PBEsol": [0.6, 0.6, 1.0, 0.0, 0.0, 1.5]}, "relaxation_volume_Å3": {"r²SCAN": 3.7, "HSE06": 4.1, "PBEsol": 1.9}, "relaxation_volume_with_the_Fermi_level_at_the_conduction_band_Å3": {"r²SCAN": -6.8, "HSE06": -7.5, "PBEsol": -7.9}}, "saddle": {"charge": -1, "net_spin_μB": 0, "structure_in_r²SCAN": {"point_group_within_0.04_Å": "mm2", "in_words": "One H lies between the sites, with 1 Zn at 1.59 Å. The host's other largest moves are Se by 0.47 Å, Se by 0.47 Å, Zn by 0.44 Å and Zn by 0.36 Å.", "nearest_atoms_Å": ["H 0.00 0.00 0.00", "Zn 0.00 0.00 1.59", "Se 1.74 -1.74 0.71", "Se -1.74 1.74 0.71", "Zn 3.08 -3.08 2.10"]}, "Bader_charges_and_volumes_in_r²SCAN": "H -0.42 e and 7.8 Å³", "elastic_dipole_eV": {"r²SCAN": [3.3, 3.3, -2.7, 0.0, 0.0, -7.3], "HSE06": [3.3, 3.3, -2.5, 0.0, 0.0, -7.0], "PBEsol": [2.5, 2.5, -3.2, 0.0, 0.0, -6.6]}, "relaxation_volume_Å3": {"r²SCAN": 3.2, "HSE06": 3.6, "PBEsol": 1.4}, "relaxation_volume_with_the_Fermi_level_at_the_conduction_band_Å3": {"r²SCAN": -7.3, "HSE06": -8.0, "PBEsol": -8.4}}, "hop": {"largest_moves_between_its_ends": "H by (-2.7, -2.7, 0.0) Å and Zn by (-0.7, -0.7, 0.0) Å", "barrier_eV": {"r²SCAN": 1.03, "HSE06": 1.01, "PBEsol": 0.91}, "migration_dipole_eV": {"r²SCAN": [1.8, 1.8, -4.2, 0.0, 0.0, -7.3], "HSE06": [1.8, 1.8, -4.1, 0.0, 0.0, -7.0], "PBEsol": [1.7, 1.7, -4.0, 0.0, 0.0, -6.6]}, "migration_volume_Å3": {"r²SCAN": -0.5, "HSE06": -0.5, "PBEsol": -0.5}, "slopes_of_the_barrier": {"meV_per_%_of_biaxial_strain": {"(0 0 1)": {"r²SCAN": -85, "HSE06": -82, "PBEsol": -81}, "(0 1 0), (1 0 0)": {"r²SCAN": 45, "HSE06": 43, "PBEsol": 43}}, "meV_per_%_of_strain_under_uniaxial_stress": {"[1 1 0]": {"r²SCAN": 29, "HSE06": 28, "PBEsol": 25}, "[1 -1 0]": {"r²SCAN": -115, "HSE06": -110, "PBEsol": -107}, "[1 0 -1], [0 1 1], [0 1 -1], [1 0 1]": {"r²SCAN": 23, "HSE06": 22, "PBEsol": 22}}}, "classical_rates_with_an_assumed_prefactor_of_1e13_per_s": {"at_400_°C": {"log10_of_hops_per_s": {"r²SCAN": 5.3, "HSE06": 5.4, "PBEsol": 6.2}, "factor_at_1_GPa_of_pressure": {"r²SCAN": 1.1, "HSE06": 1.1, "PBEsol": 1.1}, "range_of_the_methods_in_decades": 0.9}}}, "agreement_of_the_methods": "Each of the defect's volumes and slopes has 3 methods. Of the 10 that aren't close to zero, they agree on every sign, and their range is a median 11% of the largest size.", "series_in_r²SCAN": {"hydrostatic_pressure": {"volume_change_%": [-1.5, 0.0, 1.5], "pressure_GPa": [1.02, 0.0, -0.95], "lowest_form": {"mean_distance_from_H_to_its_2_nearest_Zn_Å": [1.744, 1.742, 1.738]}, "saddle": {"mean_distance_from_H_to_its_1_nearest_Zn_Å": [1.594, 1.592, 1.587]}, "barrier_eV": [1.029, 1.032, 1.035]}, "biaxial_strain_on_(0 0 1)_unless_another_is_named": {"strain_%": [-2.0, -1.0, 0.0, 1.0, 2.0], "stress_GPa": [-1.73, -0.84, 0.0, 0.78, 1.52], "volume_change_per_unit_strain": 0.83, "lowest_form": {"plane": ["(0 0 1)", "(0 0 1)", null, "(0 1 0)", "(0 1 0)"], "mean_distance_from_H_to_its_2_nearest_Zn_Å": [1.736, 1.739, 1.742, 1.738, 1.734]}, "saddle": {"plane": ["(0 1 0)", "(0 1 0)", null, "(0 0 1)", "(0 0 1)"], "mean_distance_from_H_to_its_1_nearest_Zn_Å": [1.589, 1.591, 1.592, 1.584, 1.578]}, "barrier_eV": [0.938, 0.989, 1.032, 0.949, 0.865]}, "uniaxial_stress_along_[1 1 0]_unless_another_is_named": {"strain_%": [-1.0, 0.0, 1.0], "stress_GPa": [-0.83, 0.0, 0.8], "volume_change_per_unit_strain": 0.42, "lowest_form": {"direction": ["[1 -1 0]", null, "[1 1 0]"], "mean_distance_from_H_to_its_2_nearest_Zn_Å": [1.738, 1.742, 1.741]}, "saddle": {"direction": ["[1 1 0]", null, "[1 -1 0]"], "mean_distance_from_H_to_its_1_nearest_Zn_Å": [1.59, 1.592, 1.583]}, "barrier_eV": [1.021, 1.032, 0.928]}}, "run_times": ["r²SCAN relaxation and search for lower states of the perfect supercell, in the DFT code (256 atoms): 510 s on 32 vCPUs (Intel Xeon).", "r²SCAN relaxation and search for lower states, in the DFT code (257 atoms): 731 s on 32 vCPUs (Intel Xeon 6975P-C).", "r²SCAN relaxations and searches for lower states under strain of the perfect supercell, in the DFT code, 5 runs (256 atoms): 1,043 to 2,419 s each on 32 vCPUs (AMD EPYC, AMD EPYC 9755, Intel Xeon).", "r²SCAN relaxations and searches for lower states under strain, in the DFT code (257 atoms): 5,001 s on 32 vCPUs (Intel Xeon 6975P-C).", "r²SCAN saddle search and search for lower states, in the DFT code (257 atoms): 3,887 s on 32 vCPUs (AMD EPYC 9755).", "r²SCAN saddle searches and searches for lower states under strain, in the DFT code (257 atoms): 6,175 s on 32 vCPUs (AMD EPYC 9755).", "HSE06 relaxation and search for lower states of the perfect supercell, in the DFT code (256 atoms): 128 s on one H200.", "HSE06 relaxation and search for lower states, in the DFT code (257 atoms): 153 s on one H100.", "HSE06 saddle search and search for lower states, in the DFT code (257 atoms): 141 s on one H100.", "PBEsol relaxation and search for lower states of the perfect supercell, in the DFT code (256 atoms): 386 s on 32 vCPUs (Intel Xeon).", "PBEsol relaxation and search for lower states, in the DFT code (257 atoms): 531 s on 32 vCPUs (Intel Xeon 6975P-C).", "PBEsol saddle search and search for lower states, in the DFT code (257 atoms): 635 s on 32 vCPUs (AMD EPYC 9755)."]}